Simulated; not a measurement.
{"formula": "Sr2BiRhO6", "space_group": "C2/m", "property": "spin–orbit splittings at the band edges", "method": {"name": "r²SCAN with spin–orbit coupling", "program": "dft", "known_error": "In our tests on 11 semiconductors with no atom heavier than tellurium, r²SCAN's split-off energies were typically 5% under the measured ones (in Carrier and Wei, arXiv:cond-mat/0403409), while its gaps are usually too narrow, and its spin splittings have had only one test against measurement (Sakano et al., arXiv:1205.3005)."}, "notes": ["The bands, and so the gap, were made self-consistent with spin–orbit coupling, with no atom moved.", "The crystal has an inversion, which with time reversal keeps every level twofold, so no band's spins are split.", "Coordinates of k are in the reciprocal axes of the conventional cell."], "caution": "The crystal's structure or ground state is in some doubt; see the notes after the results.", "values": {"r²SCAN_gap_without_the_coupling_eV": 0.14, "r²SCAN_gap_with_the_coupling_eV": 0.19, "valence_top_at": "zone-boundary point k = (1, 0, 0)", "conduction_bottom_at": "near k = (0, 0.42, 0.5)", "valence_spin_splitting_meV": 0, "valence_spin_splitting_coefficient_α_eV_Å": 0, "conduction_spin_splitting_meV": 0, "conduction_spin_splitting_coefficient_α_eV_Å": 0}, "structure": {"cell": {"a": 9.889, "b": 5.708, "c": 5.858, "beta": 125.34}, "sites": [["Sr", "4i", 0.2459, 0, 0.7351], ["Bi", "2a", 0, 0, 0], ["Rh", "2d", 0, 0.5, 0.5], ["O", "4i", 0.2575, 0, 0.1673], ["O", "8j", 0.053, 0.2551, 0.3087]], "relaxed_in": "r²SCAN", "starting_structure": "a calculated one, made by putting other elements into a structure from the Materials Project or the Crystallography Open Database and relaxing it with the learned potential PET-OMat"}, "ground_state": {"method": "r²SCAN", "program": "dft", "energy_above_hull_meV_per_atom": 38, "magnetic_order": "none"}, "notes_on_the_results": {"notes": ["Without the coupling, neither edge is a threefold level that lies clear of the other bands, so no split-off energy is given.", "The remaining notes are on the crystal's structure and ground state.", "In r²SCAN, a gap as narrow as this crystal's is often half the real one, or less."]}, "run_times": {"this_property": ["r²SCAN+SOC single point with band energies (10 atoms, 5×5×5 k-mesh, with a search for the band edges over many further k-points): 13 s on 16 vCPUs (AMD EPYC)."]}}